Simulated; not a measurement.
{"formula": "BaRuGe", "space_group": "P4/nmm", "property": "one free layer's structure and bands, and the energy to peel it off the crystal", "method": {"name": "r²SCAN+rVV10, with HSE06 for the gap that is marked so", "program": "dft", "known_error": "In our tests its exfoliation energies lay within the wide scatter of measurements for three crystals and 35% under the one measurement for a fourth, the gaps of 11 monolayers were on average a fifth narrower than tunnelling spectra give on a substrate (which itself narrows them), and the ionisation energies of three dichalcogenides were within 0.15 eV of the usual values on a substrate, so that with the narrow gaps their affinities came out 0.4 to 0.6 eV too large, while wide-gap BN's ionisation energy was 1.5 eV too small. Those tests were all without HSE06."}, "notes": ["Those differ slightly, which adds to the error of any difference between the runs, and can by itself fail a check.", "The layer's values leave out spin–orbit coupling.", "The layer was relaxed with about 14 Å of vacuum between its images, keeping its symmetry, and wasn't tested for distortions or unstable vibrations. Its cell is converged to about 0.3% by its stress, with any steps made between relaxations in fixed cells.", "The space group and the ground state are the bulk crystal's, as are the sizes of the errors in the later notes, though their warnings about the method hold for the layer too."], "caution": "Some of these results are doubtful; see the notes after them.", "values": {"exfoliation_energy_meV_per_Å2": 28.6, "exfoliation_energy_meV_per_atom": 93, "layer_band_gap_eV": 0.05, "layer_gap_is_direct": null, "layer_least_direct_gap_eV": 0.11, "layer_least_direct_gap_at": "Γ", "layer_band_gap_hse06_eV": 0.29, "layer_ionisation_energy_eV": 2.4, "layer_electron_affinity_eV": 2.35, "layer_magnetic_order": "none", "layer_thickness_between_outermost_nuclei_Å": 4.96, "layer_strain_when_freed_percent": -0.9, "layer_spacing_in_the_crystal_Å": 7.76, "shortest_contact_between_layers_Å": 4.22}, "structure": {"free_layer": {"layer_group_in_its_standard_setting": "p4/nmm", "cell": {"a": 4.377, "b": 4.377, "gamma": 90.0}, "columns": ["element", "x", "y", "height_Å"], "atoms": [["Ba", 0.5, 0.5, -2.479], ["Ba", 0.0, 0.0, 2.479], ["Ru", 0.0, 0.5, 0.0], ["Ru", 0.5, 0.0, 0.0], ["Ge", 0.0, 0.0, -1.13], ["Ge", 0.5, 0.5, 1.13]], "relaxed_in": "r²SCAN+rVV10"}, "bulk_crystal": {"origin_choice": 2, "cell": {"a": 4.418, "c": 7.763}, "sites": [["Ba", "2c", 0.25, 0.25, 0.3092], ["Ru", "2a", 0.75, 0.25, 0], ["Ge", "2c", 0.25, 0.25, 0.8533]], "relaxed_in": "r²SCAN+rVV10", "starting_structure": "a calculated one from the Open Quantum Materials Database"}}, "ground_state": {"method": "r²SCAN+rVV10", "program": "dft", "energy_above_hull_meV_per_atom": 12, "magnetic_order": "none"}, "notes_on_the_results": {"notes": ["The layer's gap comes out indirect, with its valence top at Γ and its conduction bottom at M, but by under 0.1 eV, too little for the method to settle.", "In HSE06, by the DFT code, at the same positions and without spin–orbit coupling, the layer's gap is 0.29 eV, direct or nearly so. The crystal's gap in HSE06 is zero.", "The shortest contact between the crystal's layers is Ba–Ge, which may be partly a chemical bond, unlike those in the van der Waals crystals of our tests."]}, "run_times": {"this_property": ["r²SCAN+rVV10 single point, 2 runs (6 atoms, 1,521 k-points): 10 to 19 s each on 16 vCPUs (AMD EPYC).", "r²SCAN+rVV10 single point, 4 runs (6 atoms, 169 k-points, cell with vacuum): from 14 s to 95 s (spin-polarised) on 4 vCPUs (AMD EPYC), summing to 3.0 min.", "r²SCAN+rVV10 relaxation in a fixed cell, 3 runs (6 atoms, 169 k-points, cell with vacuum): from 21 s (3 steps) to 30 s (4 steps) on 16 vCPUs (AMD EPYC), summing to 74 s.", "r²SCAN+rVV10 single point with band energies (6 atoms, 169 k-points, bands at 78 k-points, cell with vacuum): 17 s on 16 vCPUs (AMD EPYC).", "r²SCAN+rVV10 single point with band energies (6 atoms, 169 k-points, bands at 20 k-points, cell with vacuum): 18 s on 4 vCPUs (AMD EPYC).", "HSE06 single point with band energies, 2 runs (6 atoms, 36 k-points): 21 s (bands at 4 k-points) and 27 s (bands at 3 k-points) on 16 vCPUs (AMD EPYC).", "HSE06 single point with band energies (6 atoms, 108 k-points, bands at 5 k-points): 67 s on 16 vCPUs (AMD EPYC).", "Together these used 76 vCPU-minutes."]}}